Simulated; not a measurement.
{"formula": "Ca3Ir2Al2", "space_group": "Pbcm", "property": "plasma frequency and Fermi velocity", "method": {"name": "r²SCAN", "program": "The DFT code and BoltzTraP2 26.3.1", "known_error": "In our tests on 28 metals, its plasma frequencies missed the measured ones by 13% in the median and were mostly too high, most of all in the magnets Fe and FeSn, at 1.7 and 2.6 times the measured."}, "notes": ["BoltzTraP2 interpolated the bands from 2800 irreducible k-points. The sums over the Fermi surface are at 300 K, without spin–orbit coupling. The plasma frequency is Drude's, unscreened. All electrons are taken to have one mean free path λ, which isn't calculated. Correlations that make electrons heavier are left out."], "structure": {"cell": {"a": 5.894, "b": 7.729, "c": 13.823}, "sites": [["Ca", "4d", 0.1232, 0.2381, 0.25], ["Ca", "8e", 0.3597, 0.6054, 0.5946], ["Ir", "8e", 0.1444, 0.5263, 0.0925], ["Al", "4c", 0.0866, 0.25, 0], ["Al", "4d", 0.3339, 0.5827, 0.25]], "relaxed_in": "r²SCAN", "starting_structure": "a calculated one from the Alexandria database"}, "values": {"plasma_frequency_eV": 2.1, "rms_fermi_velocity_1e5_m_per_s": 2.98, "resistivity_times_mean_free_path_1e-16_ohm_m2": 36.0, "lowest_plasma_frequency_eV": 1.78, "highest_plasma_frequency_eV": 2.36, "resistivity_times_mean_free_path_along_best_axis_1e-16_ohm_m2": 29.4, "resistivity_times_mean_free_path_along_worst_axis_1e-16_ohm_m2": 46.1}, "ground_state": {"method": "r²SCAN", "program": "dft", "energy_above_hull_meV_per_atom": 30, "magnetic_order": "none"}, "notes_on_the_results": {"notes": ["The plasma frequency is 2.36 eV along c, 2.11 along b and 1.78 along a, with a root mean square of 2.10. On their own k-mesh, these sums have 0.43 states per eV and atom at the Fermi level.", "The resistivity times λ is 29.4 × 10⁻¹⁶ Ω m² along c, 36.1 along b and 46.1 along a, with a harmonic mean of 36.0."]}, "run_times": {"this_property": ["r²SCAN single point with band energies, 15 runs (28 atoms, 105 k-points): from 26 s (bands at 30 k-points) to 3.0 min (bands at 700 k-points) on 16 vCPUs, summing to 24 min.", "BoltzTraP2, band interpolation and Boltzmann transport, 6 runs (28 atoms, 11 bands): from 2 s (30 irreducible k-points) to 50 s (2,800 irreducible k-points) on 4 vCPUs (AMD EPYC), summing to 67 s.", "Together these used 6.6 vCPU-hours."]}}